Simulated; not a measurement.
{"formula": "Cs3SbF8", "space_group": "P6_3mc", "property": "relaxed structure and formation energy", "method": {"name": "r²SCAN", "program": "dft", "known_error": "On oxides and halides in our tests, it missed measured formation enthalpies by 0.07 eV per atom and volumes by 1% on average. Its competing phases and elements may have used any of our builds. Put on one zero, their energies agreed within 0.13 meV per atom in nine of ten, but about one magnetic run in fifty ended in another state."}, "notes": ["A learned potential took the relaxation's first steps, and DFT finished it. No distortion of lower symmetry was looked for, except any that an order of spins or orbitals brings, so the crystal may be unstable against one.", "The values with spin–orbit coupling rest on a further run, with no atom moved. All the others leave it out.", "The hull is built from a list of measured and predicted phases of these elements, in the same method. Most of those were relaxed by a learned potential and then loosely by DFT, which in a few left the potential's cell as it was.", "A label such as F1 counts that element's sites, in the structure's order.", "The formation energy is relative to bcc Cs, rhombohedral Sb and F₂ molecules.", "Our list of phases has no other structure of this formula, so none was compared.", "The gap of a halide in r²SCAN is typically 25 to 35% too narrow, by our tests."], "values": {"formation_energy_eV_per_atom": -2.843, "energy_above_hull_meV_per_atom": 0, "cohesive_energy_eV_per_atom": 3.81, "band_gap_eV": 3.73, "gap_is_direct": true, "least_direct_gap_eV": 3.73, "density_g_per_cm3": 4.62, "volume_Å3_per_atom": 20.13, "magnetic_order": "none", "formation_energy_with_spin_orbit_eV_per_atom": -2.839, "band_gap_with_spin_orbit_eV": 3.72, "least_direct_gap_with_spin_orbit_eV": 3.72, "dimensions_of_bonding": 3, "is_polar": true, "nearest_neighbours_Å": {"Sb–F": 1.96, "Cs–F": 3.0}, "neighbours": {"Cs": "10 F at 3.00 to 3.52 Å [1 more F at 4.09 Å]", "Sb": "7 F (6 at 1.96 and 1 at 1.99 Å)", "F1": "6 Cs (3 at 3.00 and 3 at 3.03 Å)", "F2": "1 Sb at 1.99 Å and 3 Cs at 3.10 Å", "F3": "1 Sb at 1.96 Å and 3 Cs (2 at 3.00 and 1 at 3.09 Å)", "F4": "1 Sb at 1.96 Å and 4 Cs (2 at 3.22 and 2 at 3.52 Å)"}, "lowest_mixture_of_other_formulas": [{"formula": "CsSbF6", "space_group": "R-3", "share_of_atoms": 0.667, "formation_energy_eV_per_atom": -2.802, "structure_is_from": "the Materials Project"}, {"formula": "CsF", "space_group": "Fm-3m", "share_of_atoms": 0.333, "formation_energy_eV_per_atom": -2.856, "structure_is_from": "the Materials Project"}], "energy_above_that_mixture_meV_per_atom": -22}, "structure": {"cell": {"a": 8.938, "c": 6.982}, "sites": [["Cs", "6c", 0.1589, 0.8411, 0], ["Sb", "2b", "1/3", "2/3", 0.4963], ["F", "2a", 0, 0, 0.2542], ["F", "2b", "1/3", "2/3", 0.7818], ["F", "6c", 0.2117, 0.7883, 0.5733], ["F", "6c", 0.4306, 0.5694, 0.3173]], "relaxed_in": "r²SCAN", "before_relaxation": {"source": "a guess, made by putting other elements into another crystal's structure, and relaxing or resizing it with learned potentials", "space_group": "P6_3mc", "cell": {"a": 8.929, "c": 6.986}, "sites": [["Cs", "6c", 0.1584, 0.8416, 0], ["Sb", "2b", "1/3", "2/3", 0.497], ["F", "2a", 0, 0, 0.2519], ["F", "2b", "1/3", "2/3", 0.7833], ["F", "6c", 0.2112, 0.7888, 0.5755], ["F", "6c", 0.4312, 0.5688, 0.3177]]}}, "notes_on_the_results": {"notes": ["The relaxed crystal is itself among the listed phases, one built by analogy with a form of Cs₃BiF₈.", "No moments survive from a start with parallel spins.", "The band gap is direct, at Γ."]}, "run_times": {"relaxation_and_ground_state": ["The learned potential PET-MAD, first guess at the structure, which DFT may not use (24 atoms): 10 s on 4 vCPUs (AMD EPYC).", "r²SCAN single point, 3 runs (24 atoms): from 17 s (3×3×3 k-mesh) to 37 s (36 k-points, spin-polarised) on 4 vCPUs, summing to 79 s.", "r²SCAN relaxation (24 atoms, 36 k-points, 5 steps): 13 s on 16 vCPUs (Intel Xeon).", "r²SCAN single point with band energies (24 atoms, 36 k-points, bands at 40 k-points): 20 s on 16 vCPUs (Intel Xeon).", "r²SCAN single point with band energies (24 atoms, 36 k-points, bands at 4 k-points): 17 s on 4 vCPUs (AMD EPYC).", "r²SCAN+SOC single point with band energies (24 atoms, 3×3×3 k-mesh, bands at 10 k-points): 13 s on 16 vCPUs (AMD EPYC).", "Together these used 19 vCPU-minutes."]}}